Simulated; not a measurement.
{"formula": "Y3CuIn3Ge2", "space_group": "P-62m", "property": "plasma frequency and Fermi velocity", "method": {"name": "r²SCAN", "program": "The DFT code and BoltzTraP2 26.3.1", "known_error": "In our tests on 28 metals, its plasma frequencies missed the measured ones by 13% in the median and were mostly too high, most of all in the magnets Fe and FeSn, at 1.7 and 2.6 times the measured."}, "notes": ["BoltzTraP2 interpolated the bands from 108 irreducible k-points. The sums over the Fermi surface are at 300 K, without spin–orbit coupling. The plasma frequency is Drude's, unscreened. All electrons are taken to have one mean free path λ, which isn't calculated. Correlations that make electrons heavier are left out."], "values": {"plasma_frequency_eV": 3.39, "rms_fermi_velocity_1e5_m_per_s": 4.92, "resistivity_times_mean_free_path_1e-16_ohm_m2": 21.9, "lowest_plasma_frequency_eV": 3.29, "highest_plasma_frequency_eV": 3.43, "resistivity_times_mean_free_path_along_best_axis_1e-16_ohm_m2": 21.0, "resistivity_times_mean_free_path_along_worst_axis_1e-16_ohm_m2": 23.9}, "structure": {"cell": {"a": 7.367, "c": 4.212}, "sites": [["Y", "3f", 0.4016, 0, 0], ["Cu", "1a", 0, 0, 0], ["In", "3g", 0.7584, 0, 0.5], ["Ge", "2d", "1/3", "2/3", 0.5]], "relaxed_in": "r²SCAN", "starting_structure": "a calculated one from the Alexandria database"}, "ground_state": {"method": "r²SCAN", "program": "dft", "energy_above_hull_meV_per_atom": 47, "magnetic_order": "none"}, "notes_on_the_results": {"notes": ["The plasma frequency is 3.43 eV in the ab plane and 3.29 along c, with a root mean square of 3.39. On their own k-mesh, these sums have 0.40 states per eV and atom at the Fermi level.", "The resistivity times λ is 21.0 × 10⁻¹⁶ Ω m² in the ab plane and 23.9 along c, with a harmonic mean of 21.9."]}, "run_times": {"this_property": ["r²SCAN single point with band energies (9 atoms, 270 k-points, bands at 48 k-points): 24 s on 4 vCPUs (AMD EPYC).", "r²SCAN single point with band energies, 2 runs (9 atoms, 270 k-points): 11 s (bands at 108 k-points) and 27 s (bands at 320 k-points) on 16 vCPUs (AMD EPYC).", "BoltzTraP2, band interpolation and Boltzmann transport, 2 runs (9 atoms, 4 bands): 5 s (48 irreducible k-points) and 5 s (108 irreducible k-points) on 4 vCPUs (AMD EPYC).", "Together these used 12 vCPU-minutes."]}}